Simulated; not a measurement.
{"formula": "Cu3(AsO4)2", "space_group": "P-1", "property": "Raman spectrum", "method": {"name": "harmonic modes at Γ, from force constants by displacements in r²SCAN, and Raman tensors by perturbation theory in PBEsol, with Placzek's formula for a powder's areas at 532 nm and 300 K, off resonance", "program": "The DFT code, with our own scripts for the modes, their symmetries and their areas", "known_error": "In our tests on 11 magnets with a gap, ten of them with a U, half of 62 measured Raman lines were met within 1.2%, and nine in ten within 3.8%."}, "notes": ["Strongest means of largest area. Widths aren't calculated, and a narrow line may stand taller.", "At third order the DFT code takes a magnet only in a GGA without a U, whose gap is usually far too narrow, and the response may then be several times too large. So the lines' areas, the permittivity and any longitudinal frequency are unsettled, and nothing that rests on them counts as a value.", "Only a few kinds of bond are examined in naming a mode's motion, so it may also stretch others.", "Scattering by magnons is left out.", "The remaining notes are on the crystal's structure and ground state.", "r²SCAN can choose the wrong magnetic order, or give one to a crystal that really has none."], "caution": "Some of these results are doubtful; see the notes after them.", "values": {"lines_allowed_by_symmetry": 18, "strongest_line_cm-1": null, "strongest_line_percent_of_area": null, "strongest_line_efficiency_1e-9_per_cm_per_sr": null, "total_efficiency_1e-9_per_cm_per_sr": null, "lines": [{"frequency_cm-1": 91, "symmetry": "Ag", "area_percent_of_strongest": null, "kinetic_energy_and_motion": "Cu 85%"}, {"frequency_cm-1": 113, "symmetry": "Ag", "area_percent_of_strongest": null, "kinetic_energy_and_motion": "O 48%, As 28%, Cu 23%"}, {"frequency_cm-1": 148, "symmetry": "Ag", "area_percent_of_strongest": null, "kinetic_energy_and_motion": "As 41%, Cu 31%, O 28%; shifts AsO₄ groups"}, {"frequency_cm-1": 159, "symmetry": "Ag", "area_percent_of_strongest": null, "kinetic_energy_and_motion": "As 48%, O 32%, Cu 19%; shifts AsO₄ groups"}, {"frequency_cm-1": 187, "symmetry": "Ag", "area_percent_of_strongest": null, "kinetic_energy_and_motion": "O 73%"}, {"frequency_cm-1": 216, "symmetry": "Ag", "area_percent_of_strongest": null, "kinetic_energy_and_motion": "O 53%, Cu 28%, As 19%"}, {"frequency_cm-1": 244, "symmetry": "Ag", "area_percent_of_strongest": null, "kinetic_energy_and_motion": "O 52%, Cu 28%, As 20%"}, {"frequency_cm-1": 300, "symmetry": "Ag", "area_percent_of_strongest": null, "kinetic_energy_and_motion": "O 61%, As 21%, Cu 18%"}, {"frequency_cm-1": 324, "symmetry": "Ag", "area_percent_of_strongest": null, "kinetic_energy_and_motion": "O 86%; bends AsO₄ groups"}, {"frequency_cm-1": 355, "symmetry": "Ag", "area_percent_of_strongest": null, "kinetic_energy_and_motion": "O 50%, Cu 32%, As 18%"}, {"frequency_cm-1": 399, "symmetry": "Ag", "area_percent_of_strongest": null, "kinetic_energy_and_motion": "O 86%; bends AsO₄ groups"}, {"frequency_cm-1": 474, "symmetry": "Ag", "area_percent_of_strongest": null, "kinetic_energy_and_motion": "O 81%; bends AsO₄ groups"}, {"frequency_cm-1": 501, "symmetry": "Ag", "area_percent_of_strongest": null, "kinetic_energy_and_motion": "O 94%; bends AsO₄ groups"}, {"frequency_cm-1": 551, "symmetry": "Ag", "area_percent_of_strongest": null, "kinetic_energy_and_motion": "O 93%; bends AsO₄ groups"}, {"frequency_cm-1": 748, "symmetry": "Ag", "area_percent_of_strongest": null, "kinetic_energy_and_motion": "O 86%; stretches As–O antisymmetrically"}, {"frequency_cm-1": 780, "symmetry": "Ag", "area_percent_of_strongest": null, "kinetic_energy_and_motion": "O 91%; stretches As–O"}, {"frequency_cm-1": 809, "symmetry": "Ag", "area_percent_of_strongest": null, "kinetic_energy_and_motion": "O 87%; stretches As–O"}, {"frequency_cm-1": 867, "symmetry": "Ag", "area_percent_of_strongest": null, "kinetic_energy_and_motion": "O 86%; stretches As–O"}], "optical_modes_by_where_symmetry_allows_them": {"Raman": "18Ag", "infrared": "18Au"}, "mean_electronic_permittivity_in_PBEsol": null}, "structure": {"cell": {"a": 5.038, "b": 5.499, "c": 6.344, "alpha": 71.34, "beta": 86.68, "gamma": 68.29}, "sites": [["Cu", "1a", 0, 0, 0], ["Cu", "2i", 0.2623, 0.1997, 0.3288], ["As", "2i", 0.3616, 0.346, 0.7825], ["O", "2i", 0.1426, 0.6635, 0.6392], ["O", "2i", 0.2157, 0.2127, 0.0236], ["O", "2i", 0.315, 0.6551, 0.1607], ["O", "2i", 0.3789, 0.1232, 0.6379]], "relaxed_in": "r²SCAN", "starting_structure": "a calculated one from the Materials Project"}, "ground_state": {"method": "r²SCAN", "program": "dft", "energy_above_hull_meV_per_atom": 0, "magnetic_order": "antiferromagnetic"}, "notes_on_the_results": {"notes": ["By the unsettled areas, the line of largest area, at 809 cm⁻¹ and of symmetry Ag, has an efficiency of 20391 × 10⁻⁹ per cm and steradian, and 20% of the area of all the lines. Together, they have 101542 × 10⁻⁹ per cm and steradian.", "The line at 244 cm⁻¹ is 90% as strong as the strongest, so a small error could make them change places.", "In the vibration at 809 cm⁻¹, with the largest move of an atom taken as 0.1 Å, the first-order changes of length include −0.02 to +0.12 Å for As–O (1.66 to 1.73 Å long, and changing most at 1.69) and −0.06 to +0.01 Å for Cu–O (1.91 to 1.97 Å long, and changing most at 1.97).", "For the three strongest lines by the unsettled areas, the sites with at least 15% of the kinetic energy are: O3 (81%) in the Ag line at 809 cm⁻¹; O1 (28%), Cu2 (28%), As (20%) and O3 (16%) in the Ag line at 244 cm⁻¹; Cu2 (85%) in the Ag line at 91 cm⁻¹. An element's sites are numbered in the structure's order.", "With a least direct gap of only 0.59 eV in PBEsol, the Raman strengths are rough, and in our test a gap of 1.2 eV gave ZnO the wrong strongest line. They grow fast as a gap narrows, so any error in the gap shows in them, and a laser of 2.33 eV that is near the real gap, or above it, gives other strengths, by resonance.", "A separate calculation of its harmonic spectrum, by frozen waves, found no imaginary mode at its own wavevectors.", "The remaining notes are on the crystal's structure and ground state.", "Without a U, the gap in r²SCAN of a compound with moments on an open d shell can be several times too narrow."]}, "run_times": {"this_property": ["r²SCAN finite-difference Γ-point phonons with their ground state (26 atoms, 72 k-points, spin-polarised): 1.7 h on 16 vCPUs (Intel Xeon).", "PBEsol single point, 2 runs (26 atoms, spin-polarised): 8 s (36 k-points) and 18 s (140 k-points) on 16 vCPUs (AMD EPYC).", "PBEsol DFPT Raman tensors and χ⁽²⁾ with their ground state (26 atoms, 48 k-points, 384-point k-mesh for the field's response in a reduced basis, spin-polarised): 3.7 h on 32 vCPUs (Intel Xeon).", "PBEsol single point with band energies, 3 runs (26 atoms, 140 k-points, spin-polarised): from 24 s (bands at 15 k-points) to 1.9 min (bands at 239 k-points) on 16 vCPUs, summing to 2.8 min.", "Together these used 146 vCPU-hours."]}}